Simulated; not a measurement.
{"formula": "HfSiO4", "space_group": "I4_1/amd", "property": "a dopant's or impurity's charge states, levels and formation energy", "of": {"defect": "K on Hf's site"}, "series": ["Guests on Hf's site in HfSiO4 (I4_1/amd)", "K on Hf's site in different crystals"], "results": {"r²SCAN": {"method": {"name": "r²SCAN supercell at one k-point, searched from several starting structures in PBEsol, corrected for its size, and set against HSE06's band edges, with the energies of the states that are stable or nearly so from a larger supercell of 252 atoms", "program": "VASP 6.6.1 for the supercells and the alignment of the band edges, and our DFT code for the host's permittivities, gap in HSE06 and competing phases, with our own scripts for the search, the relaxations and the size correction", "known_error": "As it's run here, against 16 measured levels of s and p elements on a site (12 in Si or Ge), this method was 0.09 eV off on average, or 7% of the gap (34% at worst), where guessing mid-gap is 31% off. That passed our mark. It gave no value for 2 more. The tests of the method as it's run here weren't blind: the calculation, and our rules for which values count, were refined after results on those cases had been seen, though nothing was fitted to them. Localised holes have come out as much as 0.8 eV too deep, which for Zn in Ga₂O₃ was 108% of the measured depth. Formation energies were checked only for 8 interstitial 3d metals in Si, and were 0.43 eV (16%) from measured ones on average, and mostly too low.", "formation_energies": "They are VASP's, all lowered by 0.01 eV, which is our DFT code's difference from it on single points at a charge of −3, each with its own elements. That is because VASP's PAW files here are lighter."}, "values": {"host_band_gap_in_HSE06_eV": 7.25, "stable_charges": [1, -2, -3], "further_charges_may_be_stable": true, "transition_levels": [{"charges": "+1/-2", "rests_on": "the carrier's orbital in the distorted cell without it, which avoids self-interaction", "above_valence_band_eV": 0.67, "below_conduction_band_eV": 6.57}, {"charges": "-2/-3", "rests_on": "the carrier's orbital in the distorted cell without it, which avoids self-interaction", "above_valence_band_eV": 1.95, "below_conduction_band_eV": 5.3, "kind": "hole localised at the defect"}], "formation_energy_with_fermi_level_at_valence_band_top_eV": {"+1": 9.73, "-1": 11.18, "-2": 11.75, "-3": 13.7}, "formation_energy_with_fermi_level_in_mid_gap_eV": 2.83, "growth_for_these_energies": {"favours_the_defect": "most", "chemical_potentials_from_elements_at_0_K_eV": {"K": -2.91, "Hf": -9.21}, "in_equilibrium_with": ["O₂ gas at 1000 K and 1 bar", "solid K₂HfSi₃O₉ from OQMD"]}, "unpaired_electrons": {"+1": 0, "-2": 1, "-3": 0}, "capture_of_a_carrier": {"charge_before": -2, "captures": "electron", "zero_phonon_line_eV": 5.3, "relaxation_energy_eV": 1.28, "mean_phonon_energy_meV": 73, "huang_rhys_factor": 17.5, "classical_barrier_to_nonradiative_capture_eV": 3.17, "emission_peak_if_radiative_eV": 4.02, "emission_width_at_300_K_eV": 0.76}}, "bader_charges": {"method": "Bader's partition of r²SCAN's density in our DFT code, on VASP's structures and spins, in units of e. They are usually much smaller than formal charges.", "by_the_cell's_charge": {"+1": {"guest": 0.81, "atom_that_it_replaces": 2.81, "nearest_neighbours": [{"element": "O", "count": 8, "mean_charge": -1.19, "in_the_perfect_crystal": -1.53}]}, "−3": {"guest": 0.81, "atom_that_it_replaces": 2.81, "nearest_neighbours": [{"element": "O", "count": 8, "mean_charge": -1.54, "in_the_perfect_crystal": -1.53}]}}}, "second_code": {"method": "Our DFT code repeated the stable states in r²SCAN as single points on VASP's structures and spins, with its own PAW files and its own energies of the elements. It then searched each for a lower electronic state, with the spin free and the atoms held. The structures, the band edges, any change in a larger supercell and any hydrogen-like estimate are taken from the first calculation, so those aren't checked. For a localised carrier only the closed shell at its structure was repeated, since its energy is taken from that.", "levels_above_valence_band": {"(−2/−3)": {"VASP_eV": 1.95, "dft_eV": 1.97, "difference_as_percent_of_the_gap": 0.3}}, "formation_energy_from_the_elements_in_mid_gap": {"VASP_eV": 9.14, "dft_eV": 9.13, "difference_as_percent": -0.1}, "search_by_charge": {"+1": "It found no state more than 0.05 eV lower.", "−3": "It found no state more than 0.05 eV lower."}}}, "HSE06": {"method": {"name": "HSE06 supercell at one k-point, with the atoms relaxed from where r²SCAN left them after a search in PBEsol, and also from where the other hybrid did, and corrected for its size, with r²SCAN's changes of energy in a larger supercell of 252 atoms", "program": "Our DFT code, after the semilocal runs in VASP 6.6.1, with our own scripts for the search, the relaxations and the size correction", "known_error": "As it's run here, against 18 measured levels of s and p elements on a site (13 in Si or Ge), this method was 0.08 eV off on average, or 9% of the gap (36% at worst), and mostly too high, where guessing mid-gap is 32% off. That passed our mark. The tests of the method as it's run here weren't blind: the calculation, and our rules for which values count, were refined after results on those cases had been seen, though nothing was fitted to them. It usually binds a localised hole less deeply than the study in r²SCAN does."}, "values": {"host_band_gap_eV": 7.25, "stable_charges": null, "transition_levels": [{"charges": "+1/-1", "above_valence_band_eV": null, "below_conduction_band_eV": null}, {"charges": "-1/-2", "above_valence_band_eV": 1.32, "below_conduction_band_eV": 5.92}, {"charges": "-2/-3", "above_valence_band_eV": 1.58, "below_conduction_band_eV": 5.67}], "capture_of_a_carrier": {"charge_before": -2, "captures": "electron", "zero_phonon_line_eV": 5.67, "relaxation_energy_eV": 1.35, "mean_phonon_energy_meV": 81, "huang_rhys_factor": 16.7, "classical_barrier_to_nonradiative_capture_eV": 3.45, "emission_peak_if_radiative_eV": 4.32, "emission_width_at_300_K_eV": 0.81}}}, "DD-RSH-CAM": {"method": {"name": "DD-RSH-CAM supercell at one k-point, with the atoms relaxed from where r²SCAN left them after a search in PBEsol, and also from where the other hybrid did, and from its own state with a further hole, and corrected for its size, with r²SCAN's changes of energy in a larger supercell of 252 atoms", "program": "Our DFT code, after the semilocal runs in VASP 6.6.1, with our own scripts for the search, the relaxations and the size correction", "known_error": "As it's run here, against 16 measured levels of s and p elements on a site (13 in Si or Ge), this method was 0.10 eV off on average, or 10% of the gap (42% at worst), and mostly too high, where guessing mid-gap is 31% off. That passed our mark. It gave no value for 2 more. The tests of the method as it's run here weren't blind: the calculation, and our rules for which values count, were refined after results on those cases had been seen, though nothing was fitted to them. Localised holes have come out over 1 eV too deep, which for Li in MgO is over 150% of the measured depth."}, "values": {"host_band_gap_eV": 8.89, "stable_charges": null, "transition_levels": [{"charges": "+1/-1", "above_valence_band_eV": null, "below_conduction_band_eV": null}, {"charges": "-1/-2", "above_valence_band_eV": 2.27, "below_conduction_band_eV": 6.62}, {"charges": "-2/-3", "above_valence_band_eV": 2.72, "below_conduction_band_eV": 6.17}], "capture_of_a_carrier": {"charge_before": -2, "captures": "electron", "zero_phonon_line_eV": 6.17, "relaxation_energy_eV": 1.6, "mean_phonon_energy_meV": 84, "huang_rhys_factor": 19.0, "classical_barrier_to_nonradiative_capture_eV": 3.28, "emission_peak_if_radiative_eV": 4.58, "emission_width_at_300_K_eV": 0.9}}}}, "agreement": "This defect has no settled list of stable charges in HSE06 or DD-RSH-CAM, so the functionals aren't compared on those, or on whether it has donor or acceptor levels. Of the levels that can be compared, (−2/−3) differs most: r²SCAN, HSE06 and DD-RSH-CAM put it 27%, 22% and 31% of the way up their gaps, and differ by 9% of the gap. Levels that aren't settled in HSE06 and DD-RSH-CAM are left out of this comparison, and may differ more. These results aren't independent: the hybrids start from r²SCAN's structures and spins, from each other's, or from their own with a further hole, and try no other charge, and r²SCAN takes HSE06's band edges.", "formation_energy_from_the_elements_in_mid_gap": {"about": "The guest comes from its element at 0 K, and any atom that it replaces returns to its own, so no compound limits their chemical potentials. The Fermi level is in the middle of HSE06's gap, and each method has its own lowest charge there. The elements have r²SCAN's structures and magnetic orders in each method, but for weak moments and moves worth under 0.05 eV, and any change that r²SCAN found in a larger supercell is added in each, unless the notes on HSE06 say otherwise. Unless it's noted otherwise, the r²SCAN and rev-vdW-DF2 values are VASP's, shifted by our DFT code's difference from it on single points in r²SCAN. The HSE06 value comes from the same code and supercells as its levels, with no dispersion forces. The rev-vdW-DF2 value comes from single points in VASP on r²SCAN's structures and spins, at each charge within 0.5 eV of the lowest in r²SCAN. HSE06's and rev-vdW-DF2's formation energies haven't been checked against measurements. HSE06's value rests on elemental Hf, and a hybrid is poorly suited to a metal with partly filled d bands.", "r²SCAN": {"program": "VASP, shifted towards our DFT code", "charge": -3, "energy_eV": 9.13}, "HSE06": {"program": "our DFT code", "charge": -3, "energy_eV": 9.36, "by_charge_with_fermi_level_at_valence_band_top_eV": {"−1": 17.32, "−2": 18.64, "−3": 20.22}}, "rev-vdW-DF2": {"program": "VASP, shifted towards our DFT code", "charge": -3, "energy_eV": 8.85}, "agreement": {"on_the_sign": "they agree", "spread_eV": 0.51, "spread_as_percent_of_the_mean_size": 6}}, "explaining_quantities": {"about": "These are for the first supercell, and the charges that came out stable, except those whose energy is only an estimate. Each functional relaxes from the last one's structure, and stops once it's predicted to gain under 8 meV more (16 in r²SCAN, after its first step), so distances may be a few hundredths of an Å off its own minimum, or still the last one's. One k-point can split bonds that should be equal, by as much as 6% for a soft centre in a narrow gap, and so a splitting of that size doesn't show a real distortion. A guest's move off its site may be false too. Orbitals are Kohn–Sham ones at the supercell's one k-point, which misses the band edges, and count from that functional's own valence-band top with no correction for the cell's charge, so they aren't transition levels. The nearest atoms needn't all be bonded.", "host_band_edges_on_r²SCAN's_structure_with_the_mean_potentials_aligned": {"r²SCAN": {"valence_band_top_eV": 0.0, "conduction_band_bottom_eV": 5.95}, "HSE06": {"valence_band_top_eV": -0.82, "conduction_band_bottom_eV": 6.43}}, "host_static_permittivity_in_r²SCAN_principal_values": [11.6, 11.6, 11.6], "r²SCAN": {"moments_and_shares": "within VASP's atomic spheres", "nearest_atoms_of_the_replaced_atom_Å": {"O": [2.11, 2.11, 2.11, 2.11, 2.26, 2.26, 2.26, 2.26]}, "by_charge": {"+1": {"nearest_atoms_Å": {"O": [2.25, 2.26, 2.27, 2.28, 2.44, 2.45, 2.53, 2.53]}, "guest_off_its_site_Å": 0.16, "largest_move_of_a_host_atom_Å": 0.91, "the_cell's_moment_μB": 0, "highest_filled_orbital": {"eV": 0.09, "percent_on_the_guest": 0}, "lowest_empty_orbital": {"eV": 3.56, "percent_on_the_guest": 0}}, "-2": {"nearest_atoms_Å": {"O": [2.31, 2.31, 2.32, 2.32, 2.51, 2.51, 2.52, 2.53]}, "guest_off_its_site_Å": 0.02, "largest_move_of_a_host_atom_Å": 0.28, "percent_of_the_trapped_carrier_on_the_guest": 3}, "-3": {"nearest_atoms_Å": {"O": [2.32, 2.32, 2.32, 2.32, 2.53, 2.54, 2.54, 2.54]}, "guest_off_its_site_Å": 0.01, "largest_move_of_a_host_atom_Å": 0.28, "the_cell's_moment_μB": 0, "highest_filled_orbital": {"eV": 0.27, "percent_on_the_guest": 3}, "lowest_empty_orbital": {"eV": 5.92, "percent_on_the_guest": 0}}}}, "HSE06": {"moments_and_shares": "Hirshfeld's and Voronoi's, in our DFT code", "nearest_atoms_of_the_replaced_atom_Å": {"O": [2.12, 2.12, 2.12, 2.12, 2.26, 2.26, 2.26, 2.26]}, "by_charge": {"+1": {"is_settled": false, "nearest_atoms_Å": {"O": [2.25, 2.26, 2.28, 2.28, 2.44, 2.44, 2.53, 2.53]}, "guest_off_its_site_Å": 0.16, "largest_move_of_a_host_atom_Å": 0.94, "the_cell's_moment_μB": 0, "highest_filled_orbital": {"eV": 0.13, "percent_on_the_guest": 0}, "lowest_empty_orbital": {"eV": 5.84, "percent_on_the_guest": 0}}, "-1": {"is_settled": false, "nearest_atoms_Å": {"O": [2.28, 2.28, 2.32, 2.37, 2.44, 2.52, 2.54, 2.56]}, "guest_off_its_site_Å": 0.21, "largest_move_of_a_host_atom_Å": 0.97, "the_cell's_moment_μB": 0, "highest_filled_orbital": {"eV": 0.26, "percent_on_the_guest": 3}, "lowest_empty_orbital": {"eV": 5.74, "percent_on_the_guest": 0}}, "-2": {"is_settled": false, "nearest_atoms_Å": {"O": [2.32, 2.32, 2.34, 2.35, 2.52, 2.52, 2.52, 2.55]}, "guest_off_its_site_Å": 0.06, "largest_move_of_a_host_atom_Å": 0.32, "the_cell's_moment_μB": 1, "moment_on_the_guest_μB": 0.03, "highest_filled_orbital": {"eV": 0.38, "percent_on_the_guest": 3}, "lowest_empty_orbital": {"eV": 1.74, "percent_on_the_guest": 3}}, "-3": {"is_settled": false, "nearest_atoms_Å": {"O": [2.31, 2.31, 2.31, 2.32, 2.54, 2.54, 2.54, 2.54]}, "guest_off_its_site_Å": 0.0, "largest_move_of_a_host_atom_Å": 0.28, "the_cell's_moment_μB": 0, "highest_filled_orbital": {"eV": 0.35, "percent_on_the_guest": 3}, "lowest_empty_orbital": {"eV": 7.2, "percent_on_the_guest": 0}}}}, "DD-RSH-CAM": {"moments_and_shares": "Hirshfeld's and Voronoi's, in our DFT code", "nearest_atoms_of_the_replaced_atom_Å": {"O": [2.13, 2.13, 2.13, 2.13, 2.26, 2.26, 2.26, 2.26]}, "by_charge": {"+1": {"is_settled": false, "nearest_atoms_Å": {"O": [2.26, 2.26, 2.28, 2.28, 2.43, 2.44, 2.56, 2.56]}, "guest_off_its_site_Å": 0.18, "largest_move_of_a_host_atom_Å": 0.94, "the_cell's_moment_μB": 0, "highest_filled_orbital": {"eV": 0.13, "percent_on_the_guest": 0}, "lowest_empty_orbital": {"eV": 7.88, "percent_on_the_guest": 0}}, "-1": {"is_settled": false, "nearest_atoms_Å": {"O": [2.29, 2.29, 2.32, 2.38, 2.44, 2.53, 2.53, 2.58]}, "guest_off_its_site_Å": 0.2, "largest_move_of_a_host_atom_Å": 0.99, "the_cell's_moment_μB": 0, "highest_filled_orbital": {"eV": 0.27, "percent_on_the_guest": 2}, "lowest_empty_orbital": {"eV": 7.9, "percent_on_the_guest": 0}}, "-2": {"is_settled": false, "nearest_atoms_Å": {"O": [2.33, 2.33, 2.35, 2.38, 2.52, 2.52, 2.53, 2.54]}, "guest_off_its_site_Å": 0.04, "largest_move_of_a_host_atom_Å": 0.31, "the_cell's_moment_μB": 1, "moment_on_the_guest_μB": 0.03, "highest_filled_orbital": {"eV": 0.37, "percent_on_the_guest": 2}, "lowest_empty_orbital": {"eV": 4.08, "percent_on_the_guest": 3}}, "-3": {"is_settled": false, "nearest_atoms_Å": {"O": [2.33, 2.34, 2.33, 2.34, 2.54, 2.54, 2.54, 2.54]}, "guest_off_its_site_Å": 0.0, "largest_move_of_a_host_atom_Å": 0.29, "the_cell's_moment_μB": 0, "highest_filled_orbital": {"eV": 0.34, "percent_on_the_guest": 2}, "lowest_empty_orbital": {"eV": 8.82, "percent_on_the_guest": 0}}}}}, "structure": {"host": {"relaxed_in": "r²SCAN", "relaxed_by": "our DFT code", "origin_choice": 2, "cell": {"a": 6.581, "c": 5.971}, "sites": [["Hf", "4a", 0, 0.75, 0.125], ["Si", "4b", 0, 0.25, 0.375], ["O", "16h", 0, 0.0654, 0.1948]], "starting_structure": "a measured one from the Crystallography Open Database"}, "defect_in_r²SCAN": {"supercell_vectors_Å": [[6.581, -6.581, 5.971], [6.581, 6.581, 5.971], [-6.581, -6.581, 5.971]], "the_16_nearest_atoms_from_the_guest_by_charge_Å": {"+1": [["O", -0.41, -1.93, 1.09], ["O", 1.93, 0.44, -1.09], ["O", -2.25, -0.11, -0.3], ["O", 0.13, 2.26, 0.3], ["O", -0.99, -0.92, 2.04], ["O", 0.91, 1.0, -2.04], ["O", 0.16, -1.5, -2.03], ["O", 1.51, -0.15, 2.03], ["Si", 0.3, -0.3, 3.04], ["Si", 0.3, -0.29, -3.04], ["Hf", -3.28, -0.14, 1.46], ["Hf", 0.15, 3.29, -1.46], ["Si", -3.32, -0.11, -1.47], ["Si", 0.12, 3.32, 1.48], ["Hf", 0.09, -3.45, -1.6], ["Hf", 3.46, -0.08, 1.61]], "-2": [["O", 0.01, -2.28, 0.34], ["O", 0.01, 2.29, 0.3], ["O", -2.29, 0.0, -0.38], ["O", 2.29, 0.01, -0.38], ["O", 0.01, -1.33, -2.13], ["O", -1.33, -0.01, 2.13], ["O", 1.34, -0.01, 2.13], ["O", -0.04, 1.28, -2.18], ["Si", 0.0, -0.01, 3.0], ["Si", 0.0, -0.1, -3.1], ["Hf", -3.23, 0.0, 1.46], ["Hf", 3.24, 0.0, 1.46], ["Hf", 0.01, -3.27, -1.47], ["Si", 0.01, 3.36, 1.47], ["Hf", 0.01, 3.38, -1.45], ["Si", 0.01, -3.36, 1.5]], "-3": [["O", 2.29, 0.03, -0.36], ["O", 0.01, -2.29, 0.35], ["O", -0.01, 2.3, 0.36], ["O", -2.3, 0.01, -0.35], ["O", 0.0, -1.33, -2.16], ["O", -1.34, 0.0, 2.16], ["O", 1.34, 0.01, 2.16], ["O", 0.0, 1.34, -2.16], ["Si", 0.0, 0.0, 3.03], ["Si", 0.0, 0.01, -3.03], ["Hf", 0.0, -3.22, -1.48], ["Hf", 3.23, 0.01, 1.47], ["Hf", -3.23, 0.01, 1.48], ["Hf", 0.0, 3.23, -1.47], ["Si", 0.0, -3.37, 1.51], ["Si", 3.38, 0.01, -1.51]]}}}, "notes": {"on all the methods": ["Charges from +1 to −3 were calculated, in a supercell of 96 atoms whose images lie 11.1 Å apart. There, at one mean-value k-point, away from Γ, VASP relaxed 92 defect structures with PBEsol, and then, with r²SCAN, the best at each charge that the defect held. A relaxation stops, often at its first step in the second functional, once it is predicted to gain under 4 meV more in the first or 8 meV in the second (16 after its first step), and that gain is counted. One that runs out of steps may have up to 50 meV left. The size correction (after Kumagai and Oba) uses a static permittivity of 11.6. Of the structures in PBEsol, 40 began from random distortions, at charges of +1, 0, −1 and −3, and 24 of these came to no usable end. Where PBEsol left other forms near the best there, the lowest few were relaxed in r²SCAN too. Next, two in PBEsol began from the best structure of a nearby charge. Last, at +1, 16 in PBEsol began with two of the host's O atoms joined, which led to a lower state at a charge of +1. That stage, with its finds carried to nearby charges, lowered the first supercell's own state by 0.66 eV at +1 and 0.34 eV at 0.", "Only the nearest neighbours are listed, so longer bonds may be left out.", "Every value leaves out spin–orbit coupling, which in r²SCAN hardly changes the host's gap.", "The host was relaxed with its symmetry kept. On a coarser k-mesh that both codes took, VASP's gap with the supercell's PAW files differs from our DFT code's in HSE06 by −0.108 eV (−1.5%), and in DD-RSH-CAM by −0.195 eV (−2.2%). The conduction-band bottom is set by our DFT code's gap, so depths below it from VASP's cells would change by as much against VASP's own.", "DD-RSH-CAM's share of exact exchange comes from the electronic permittivity in r²SCAN, and wasn't made self-consistent. Fitted to the screening in the random-phase approximation on r²SCAN's bands, its inverse range is 1.49 Å⁻¹.", "The search can still miss a lower structure. In 91 settled defects of a random sample, twelve further random starting structures at each charge that they held lowered the least energy at some Fermi level by over 0.1 eV in 11, in r²SCAN's first supercell. The median of those falls was 0.4 eV (17% of the gap), and the largest 1.9 eV. Counting unstable charges too, 27 of 424 states fell by over 0.1 eV. This record's values include no such further random structures.", "At a charge of 0, the search's last stage replaced its earlier state, for a gain of under 0.5 eV. That earlier state could still be the lower in a larger supercell or a hybrid.", "To scale any error here, 0.1 eV is 1.4% of this crystal's gap in HSE06. The tests and other runs of ours that the methods' notes cite mostly used earlier builds of the programs."], "on r²SCAN": ["Aligned by the mean electrostatic potential, HSE06's valence-band top lies 0.82 eV below r²SCAN's, and its conduction-band bottom 0.48 eV above r²SCAN's, whose gap is 5.95 eV with the supercell's settings. Unless it is said below, a deep level stays put while those edges move, so its depth changes by that edge's shift.", "With r²SCAN, VASP also relaxed the states that are stable or nearly so in a larger supercell, of 252 atoms whose images lie 14.5 Å apart, and corrected them likewise. That changed their energies by −0.07 eV at +1, 0.00 eV at −1, −0.12 eV at −2 with the hole trapped and +0.02 eV at −3. The results include those changes, while the structures are the first cell's. Any other charge takes the change of the nearest one that was repeated without a trapped carrier. Counting from the valence-band top, the first cell alone gave (+1/−2) unsettled at 0.69 eV; (−2/−3) at 1.81 eV. A still larger cell might move (−2/−3) by up to as much again, either way.", "The level (+1/−2) is where those two charges cross, but the charge 0 may be stable between them, since its hole might trap itself in so polar a crystal, and no distortion that would trap it was calculated. The charge of +1 may not be stable at all, since the state at a charge of 0 may lie lower. At the level (−2/−3) the hole is localised on a single O (one with 1 Hf, 1 K and 1 Si neighbours). Its energy is taken from the orbital that it empties, in the distorted cell with that orbital filled, since r²SCAN would spread it out, and moves with the valence-band top from r²SCAN to HSE06.", "At a charge of −3, it has 8 O at 2.32 to 2.54 Å, where Hf had 8 O at 2.12 to 2.26 Å. At a charge of +1, it has 8 O at 2.25 to 2.53 Å, where Hf had 8 O at 2.12 to 2.26 Å, and 4 O atoms have moved 0.8 to 0.9 Å off their sites, and two O have formed a bond of 1.50 Å. At a charge of −2 the defect has the localised hole. 73% of its orbital is on one O. The O's bond to Si, of 1.59 Å, lengthens by 0.07 Å, its bond to Hf, of 2.01 Å, lengthens by 0.21 Å, and its bond to K, of 2.54 Å, shortens by 0.01 Å.", "At a charge of −1 it or the atoms near it can rearrange, but the best such structure that was found misses being stable by 0.10 eV where it comes nearest: it has 8 O at 2.28 to 2.56 Å, where Hf had 8 O at 2.12 to 2.26 Å, and 2 O atoms have moved 0.7 to 0.9 Å off their sites, and two O have formed a bond of 1.50 Å.", "At a charge of −2 the defect can capture an electron from the conduction-band bottom, which frees 5.30 eV. The atoms then move, by 2.6 amu^½ Å in mass-weighted distance, and give 1.28 eV to phonons, so the emission peaks at 4.02 eV. That relaxation includes its change of −0.05 eV from the first supercell to the larger one in r²SCAN, since that cell changed the two charges' energies unequally. Of the first supercell's 1.33 eV, 0.45 eV is the correction for the cell's size, mostly for the ions' polarisation beyond it. The motion and its forces are only those within the cell. By the forces that set off that motion, the phonons' mean energy is 73 meV, and so the Huang–Rhys factor is 17. That makes the band 0.72 eV wide at half its height in the cold, and 0.76 eV at 300 K. The two states' parabolas cross 3.2 eV up, which is the classical barrier to capture without light. Any error in HSE06's gap passes into these energies. Stiff modes rule the phonons' mean energy, so the Huang–Rhys factor is a lower bound. The electron is taken from its band's edge, though by this method it first traps itself in this crystal, by 0.55 eV, which would lower the zero-phonon line by as much. In our tests of an earlier version of this method in GaN, emission peaks were 0.15 to 0.9 eV too low, or 4 to 26% of its gap.", "These further numbers aren't settled. A state at a charge of 0 isn't counted, since this method can't put a further, loosely held hole on the same footing as the trapped first one. If it is counted, then by r²SCAN's own states, at +1, 0, −1, −2 and −3, without the trapped one, the metastable (0/−1) lies 0.39 eV above the valence-band top, and (+1/−1) lies 0.72 eV above the valence-band top. A carrier in a wide orbital is counted from its band edge there, and moves with it from r²SCAN to HSE06. The energy of so spread a hole depends on the cell. At its one k-point, the perfect crystal's highest filled level lies 0.02 eV below the valence-band top.", "By this method a hole also traps itself in the perfect crystal, by 0.36 eV, so no more than the rest of its depth binds it to the defect.", "O₂ is taken as no richer than at 1000 K and 1 bar, and all else is at 0 K. With the Fermi level less than 2.68 eV below the conduction-band bottom its energy is below zero, so it would form until it had pushed the Fermi level back.", "HSE06 often makes so wide a gap too narrow, by a few tenths of an eV or, in the widest, by over 2 eV, so levels may lie further from one edge or both than is given, and one just inside the true gap may be missed. The edges' error also passes into the formation energies of charged states, and of those with a shallow or localised carrier.", "The chemical potentials rest on energies at 0 K in r²SCAN, by our DFT code, of the elements, the host and any competing phases, each relaxed within its symmetry and searched for lower magnetic states in small cells. Those phases were picked from lists of known and predicted crystals by earlier calculations and learned potentials' estimates, so one may have been missed. Unmeasured cells that seem to be only the host with a little of the guest weren't counted.", "The formation energy depends only on the difference between the two chemical potentials, and other pairs may give the same.", "The potentials depend on a compound of which our lists have no measured structure. If it isn't really so stable, the defect would usually cost less.", "Between the charges +1 and −3 this K's Bader charge changes by only 0.01 e, so the carriers that make that difference probably lie mostly on the host's atoms.", "This K has no valence electron left to give once the defect's charge is −3, so at +1 the further holes are on the host's atoms."], "on HSE06": ["Our DFT code then relaxed the perfect cell and seven of the defect's structures in HSE06, on the same lattice. The perfect cell's atoms moved by up to 0.01 Å, which gained 0.07 eV, and the defect's structures were given the same moves beforehand. The valence-band top and the gap of 7.24 eV are HSE06's by our DFT code for the crystal's own cell, whose atoms were relaxed likewise, but on a k-mesh and with its symmetry kept. That hardly changed the gap.", "At each structure's end our DFT code searched for a lower electronic state, with the net spin free. The atoms were held in that search, so it can miss a state that is lower only once they have moved. For the states that count it found none more than 0.03 eV lower.", "At a charge of −2 the defect was also relaxed from the structure and spin that it first had in DD-RSH-CAM, which gave no clearly lower state that it holds tightly.", "With r²SCAN, VASP also relaxed the states that are stable or nearly so in a larger supercell, of 252 atoms whose images lie 14.5 Å apart, and corrected them likewise. That changed their energies by −0.07 eV at +1, 0.00 eV at −1, −0.12 eV at −2 and +0.02 eV at −3. HSE06 wasn't run in that cell, and its energies at those charges are given the same changes. A still larger cell might move a level by up to as much again, either way. Any other charge takes the change of the nearest one that was repeated without a trapped carrier. Where its own hole is spread and not trapped, that state takes the change of the one without it.", "As the Fermi level rises through the gap, the defect's charge seems to go from +1 to −1, then −2, then −3. (+1/−1) isn't settled: at a charge of 0, its hole might trap itself in so polar a crystal, and no distortion that would trap it was calculated. Whatever that state's energy, the charges +1 and −1 cross 0.89 eV above the valence-band top and 6.35 eV below the conduction-band bottom, so the acceptor level is at least that deep. The charge of +1 may not be stable at all, since the state at a charge of 0 may lie lower. (−1/−2) lies 1.32 eV above the valence-band top and 5.92 eV below the conduction-band bottom. (−2/−3) lies 1.58 eV above the valence-band top and 5.67 eV below the conduction-band bottom.", "Counting from the valence-band top, the study from r²SCAN's energies, in the same gap, has (+1/−2) unsettled at 0.67 eV; (−2/−3) at 1.95 eV. That study's energy at a charge of −2 isn't plain r²SCAN's, whose self-interaction tends to spread a carrier. The trapped hole's energy is taken from its orbital, as calculated in the same structure without that carrier.", "At a charge of −3, it has 8 O at 2.31 to 2.54 Å, where Hf had 8 O at 2.12 to 2.26 Å. At a charge of −2, with one unpaired electron and 84% of the atoms' spin on two O, it has 8 O at 2.32 to 2.55 Å, where Hf had 8 O at 2.12 to 2.26 Å. At a charge of −1, it has 8 O at 2.28 to 2.56 Å, where Hf had 8 O at 2.12 to 2.26 Å, and 2 O atoms have moved 0.7 to 1.0 Å off their sites, and two O have formed a bond of 1.44 Å. At a charge of +1, it has 8 O at 2.25 to 2.53 Å, where Hf had 8 O at 2.12 to 2.26 Å, and 4 O atoms have moved 0.8 to 0.9 Å off their sites, and two O have formed a bond of 1.44 Å.", "The defect's own relaxation in HSE06 gained 0.10 eV at +1, 0.06 eV at −1, 0.29 eV at −2 and 0.03 eV at −3. With self-interaction taken out, the study in r²SCAN traps a hole 1.95 eV from the valence-band top, at a charge of −2. Methods can differ by half an eV or more on such a carrier, even on one structure.", "At a charge of −2 the defect can capture an electron from the conduction-band bottom, which frees 5.67 eV. The atoms then move, by 2.5 amu^½ Å in mass-weighted distance, and give 1.35 eV to phonons, so the emission peaks at 4.32 eV. Of that relaxation, 0.34 eV is the correction for the cell's size, mostly for the ions' polarisation beyond it. The motion and its forces are only those within the cell. By the forces that set off that motion, the phonons' mean energy is 81 meV, and so the Huang–Rhys factor is 17. That makes the band 0.78 eV wide at half its height in the cold, and 0.81 eV at 300 K. The two states' parabolas cross 3.5 eV up, which is the classical barrier to capture without light. Any error in HSE06's gap passes into these energies. Stiff modes rule the phonons' mean energy, so the Huang–Rhys factor is a lower bound. This hybrid's light, as it's calculated here, wasn't checked against measurement.", "These further numbers aren't settled. A state at a charge of 0 isn't counted, since a carrier is held only weakly or loosely, and a distortion that wasn't calculated might trap it. If it is counted, then by HSE06's own states, at +1, 0, −1, −2 and −3, (+1/0) lies 0.74 eV above the valence-band top, and (0/−1) lies 1.05 eV above the valence-band top.", "HSE06 often makes so wide a gap too narrow, by a few tenths of an eV or, in the widest, by over 2 eV, so levels may lie further from one edge or both than is given, and one just inside the true gap may be missed.", "The search can miss holes that are trapped on separate anions, and the hybrid was given a further start for them only where its notes say so, on one choice of atoms. So a state with several holes may lie lower than any here, by some tenths of an eV or more, which would move or add levels on the valence band's side.", "This K has no valence electron left to give once the defect's charge is −3, so at −1 and +1 the further holes are on the host's atoms."], "on DD-RSH-CAM": ["Our DFT code then relaxed the perfect cell and eight of the defect's structures in DD-RSH-CAM, on the same lattice. The perfect cell's atoms moved by up to 0.01 Å, which gained 0.30 eV, and the defect's structures were given the same moves beforehand. The valence-band top and the gap of 8.89 eV are DD-RSH-CAM's by our DFT code for the crystal's own cell, whose atoms were relaxed likewise, but on a k-mesh and with its symmetry kept. That narrowed the gap by 0.03 eV. DD-RSH-CAM's share of exact exchange falls from 100% at short range to 27% at long range, which is the inverse of the crystal's electronic permittivity, and is half way between at 0.3 Å. Where a band edge is made of d levels whose shell isn't full, DD-RSH-CAM's gap can be far too wide: by 1 to 3 eV in the monoxides from MnO to NiO (Liu et al., 2020, J. Phys.: Condens. Matter 32, 015502). In our tests it is 0.7 eV too wide in TiO₂, whose shell is empty, and in LiCoO₂, whose cobalt has no moment, it is 6.5 eV where HSE06 gives 4.2.", "At each structure's end our DFT code searched for a lower electronic state, with the net spin free. The atoms were held in that search, so it can miss a state that is lower only once they have moved. For the states that count it found none more than 0.03 eV lower.", "At a charge of −2 the defect was also relaxed from the structure and spin that it first had in HSE06, which gave no clearly lower state that it holds tightly. At a charge of −1 the defect was also relaxed from this hybrid's state at a charge of −2, with a further hole put on another O nearby, which gave no clearly lower state with that hole trapped.", "With r²SCAN, VASP also relaxed the states that are stable or nearly so in a larger supercell, of 252 atoms whose images lie 14.5 Å apart, and corrected them likewise. That changed their energies by −0.07 eV at +1, 0.00 eV at −1, −0.12 eV at −2 and +0.02 eV at −3. DD-RSH-CAM wasn't run in that cell, and its energies at those charges are given the same changes. A still larger cell might move a level by up to as much again, either way. Any other charge takes the change of the nearest one that was repeated without a trapped carrier. Where its own hole is spread and not trapped, that state takes the change of the one without it.", "As the Fermi level rises through the gap, the defect's charge seems to go from +1 to −1, then −2, then −3. (+1/−1) isn't settled: at a charge of 0, its hole might trap itself in so polar a crystal, and no distortion that would trap it was calculated. Whatever that state's energy, the charges +1 and −1 cross 1.97 eV above the valence-band top and 6.92 eV below the conduction-band bottom, so the acceptor level is at least that deep. The charge of +1 may not be stable at all, since the state at a charge of 0 may lie lower. (−1/−2) lies 2.27 eV above the valence-band top and 6.62 eV below the conduction-band bottom. (−2/−3) lies 2.72 eV above the valence-band top and 6.17 eV below the conduction-band bottom.", "Counting from the valence-band top, the study from r²SCAN's energies, in HSE06's gap of 7.2 eV, has (+1/−2) unsettled at 0.67 eV; (−2/−3) at 1.95 eV. That puts (−2/−3) 5.30 eV below HSE06's conduction-band bottom. That study's energy at a charge of −2 isn't plain r²SCAN's, whose self-interaction tends to spread a carrier. The trapped hole's energy is taken from its orbital, as calculated in the same structure without that carrier.", "At a charge of −3, it has 8 O at 2.33 to 2.54 Å, where Hf had 8 O at 2.13 to 2.26 Å. At a charge of −2, with one unpaired electron and 67% of the atoms' spin on one O, it has 8 O at 2.33 to 2.54 Å, where Hf had 8 O at 2.13 to 2.26 Å. At a charge of −1, it has 8 O at 2.29 to 2.58 Å, where Hf had 8 O at 2.13 to 2.26 Å, and one O atom has moved 1.0 Å off its site, and two O have formed a bond of 1.42 Å. At a charge of +1, it has 8 O at 2.26 to 2.56 Å, where Hf had 8 O at 2.13 to 2.26 Å, and 4 O atoms have moved 0.8 to 0.9 Å off their sites, and two O have formed a bond of 1.43 Å.", "The defect's own relaxation in DD-RSH-CAM gained 0.21 eV at +1, 0.12 eV at −1, 0.83 eV at −2 and 0.02 eV at −3. With self-interaction taken out, the study in r²SCAN traps a hole 1.95 eV from the valence-band top, at a charge of −2. Methods can differ by half an eV or more on such a carrier, even on one structure.", "At a charge of −2 the defect can capture an electron from the conduction-band bottom, which frees 6.17 eV. The atoms then move, by 2.7 amu^½ Å in mass-weighted distance, and give 1.60 eV to phonons, so the emission peaks at 4.58 eV. Of that relaxation, 0.34 eV is the correction for the cell's size, mostly for the ions' polarisation beyond it. The motion and its forces are only those within the cell. By the forces that set off that motion, the phonons' mean energy is 84 meV, and so the Huang–Rhys factor is 19. That makes the band 0.86 eV wide at half its height in the cold, and 0.90 eV at 300 K. The two states' parabolas cross 3.3 eV up, which is the classical barrier to capture without light. Any error in DD-RSH-CAM's gap passes into these energies. Stiff modes rule the phonons' mean energy, so the Huang–Rhys factor is a lower bound. This hybrid's light, as it's calculated here, wasn't checked against measurement.", "These further numbers aren't settled. A state at a charge of 0 isn't counted, since a carrier is held only weakly or loosely, and a distortion that wasn't calculated might trap it. If it is counted, then by DD-RSH-CAM's own states, at +1, 0, −1, −2 and −3, (+1/0) lies 1.76 eV above the valence-band top, and (0/−1) lies 2.17 eV above the valence-band top.", "The search can miss holes that are trapped on separate anions, and the hybrid was given a further start for them only where its notes say so, on one choice of atoms. So a state with several holes may lie lower than any here, by some tenths of an eV or more, which would move or add levels on the valence band's side.", "This K has no valence electron left to give once the defect's charge is −3, so at −1 and +1 the further holes are on the host's atoms."]}, "run_times": ["HSE06 single point, with a search for lower states, in our DFT code, 2 runs (96 atoms): 269 to 658 s each on 8 vCPUs (AMD EPYC).", "HSE06 relaxation, with a search for lower states, in our DFT code, 8 runs (96 atoms): 410 to 9,480 s each on 8 vCPUs (AMD EPYC, Intel Xeon).", "HSE06 band edges of the host in our DFT code (12 atoms): 18 s on 16 vCPUs (AMD EPYC).", "HSE06 relaxation of the host's own cell in our DFT code (12 atoms): 39 s on 8 vCPUs (AMD EPYC).", "HSE06 band edges of the host in our DFT code (12 atoms): 88 s on 8 vCPUs (Intel Xeon).", "DD-RSH-CAM single point, with a search for lower states, in our DFT code, 2 runs (96 atoms): 342 to 839 s each on 8 vCPUs (AMD EPYC).", "DD-RSH-CAM relaxation, with a search for lower states, in our DFT code, 9 runs (96 atoms): 620 to 12,037 s each on 8 vCPUs (AMD EPYC, Intel Xeon).", "DD-RSH-CAM band edges of the host in our DFT code (12 atoms): 33 s on 16 vCPUs (AMD EPYC).", "DD-RSH-CAM relaxation of the host's own cell in our DFT code (12 atoms): 637 s on 8 vCPUs (Intel Xeon).", "DD-RSH-CAM band edges of the host in our DFT code (12 atoms): 148 s on 8 vCPUs (Intel Xeon).", "HSE06 single point of a reference in our DFT code, 2 runs (1 to 2 atoms): 16 to 61 s each on 8 vCPUs (AMD EPYC).", "r²SCAN single point, with a search for lower states, in our DFT code, 4 runs (96 atoms): 58 to 152 s each on 8 vCPUs (AMD EPYC, Intel Xeon).", "r²SCAN single point of a reference in our DFT code, 2 runs (1 to 2 atoms): 4 to 7 s each on 8 vCPUs (AMD EPYC)."]}